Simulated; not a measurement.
{"formula": "CsAu", "space_group": "Pm-3m", "property": "the band gap in LAK, TASK, mTASK or HLE17, semilocal stand-ins for a hybrid", "method": {"name": "a meta-GGA made for gaps, starting from the crystal as relaxed in r²SCAN", "program": "VASP 6.6.1", "settings": {"functional": "TASK"}, "run_in": "TASK", "in_general": "Each meta-GGA is self-consistent on the ground state's structure and magnetic order, without spin–orbit coupling. In our tests against measured gaps, mean errors for s–p semiconductors and wide-gap insulators were: TASK +0.1 and −0.5 eV, mTASK +0.4 and +0.5, LAK −0.2 and −2.4, HLE17 −0.3 and −1.7, and r²SCAN −0.6 and −2.5. All were low for oxides with empty d shells, and TASK averaged −0.7 in oxides and fluorides. VASP gives the levels, and our own scripts find the band edges. Any check in GPAW calls Libxc through a wrapper of our own for LAK and HLE17, and makes some of its PAW files afresh."}, "values": {"band_gap_in_TASK_in_eV": 2.79, "excess_of_the_least_direct_gap_over_the_band_gap_in_TASK_in_eV": 0.34}, "structure": {"cell": {"a": 4.274}, "sites": [["Cs", "1a", 0, 0, 0], ["Au", "1b", 0.5, 0.5, 0.5]], "relaxed_in": "r²SCAN", "starting_structure": "a measured one from the Crystallography Open Database"}, "notes_on_the_results": {"notes": ["Band gap in TASK, by VASP, on the structure that r²SCAN gave: 2.79 eV, indirect, from R to X. The least direct gap is 3.13 eV, at R.", "Band gap in r²SCAN itself, by our DFT code in the ground state: 1.32 eV, indirect, from R to X."]}, "run_times": {"this_calculation": ["VASP, TASK ground state and band-edge search (2 atoms, 108 k-points): 36 s on 16 vCPUs (Intel Xeon)."]}}